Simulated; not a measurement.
{"formula": "C10H6N2O4", "space_group": "P-1", "property": "doping limits", "method": {"name": "r²SCAN+rVV10 supercells of the charged native defects, at one k-point, corrected for their size, and set against HSE06's band edges", "program": "VASP 6.6.1, with our DFT code for the band edges and the permittivity, and pydefect 0.10.1 for the correction", "known_error": "Where two crystals' limits differed by 0.75 eV or more, the one with the lower value had reached the higher measured carrier density in 26 of 26 p-type pairs, mostly against three oxides, and 36 of 47 n-type ones, and in wide gaps the limits can be too hopeful by 0.7 eV or more."}, "notes": ["A limit is the Fermi level at which the first of these native defects costs nothing, and says nothing of whether a dopant dissolves or is shallow.", "The remaining notes are on the crystal's structure and ground state.", "In a crystal of molecules, the gap in r²SCAN+rVV10 was typically 35 to 45% narrower than by G₀W₀ in our tests."], "caution": "Some of these results are doubtful; see the notes after them.", "structure": {"cell": {"a": 7.494, "b": 7.036, "c": 9.085, "alpha": 111.64, "beta": 104.01, "gamma": 91.12}, "sites": [["C", "2i", 0.0243, 0.192, 0.2433], ["C", "2i", 0.0602, 0.3358, 0.177], ["C", "2i", 0.0997, 0.2274, 0.4065], ["C", "2i", 0.1722, 0.5161, 0.2766], ["C", "2i", 0.2165, 0.4107, 0.5133], ["C", "2i", 0.2526, 0.5579, 0.4452], ["C", "2i", 0.3006, 0.468, 0.6851], ["C", "2i", 0.3696, 0.7424, 0.5438], ["C", "2i", 0.417, 0.6471, 0.7798], ["C", "2i", 0.4511, 0.7816, 0.7063], ["H", "2i", 0.0009, 0.6967, 0.952], ["H", "2i", 0.0692, 0.1127, 0.4519], ["H", "2i", 0.0653, 0.95, 0.8345], ["H", "2i", 0.2041, 0.6288, 0.2285], ["H", "2i", 0.3965, 0.8512, 0.4907], ["H", "2i", 0.4818, 0.6819, 0.908], ["O", "2i", 0.2071, 0.159, 0.6979], ["O", "2i", 0.293, 0.4278, 0.9242], ["O", "2i", 0.3349, 0.0112, 0.0551], ["O", "2i", 0.4021, 0.9061, 0.2556], ["N", "2i", 0.2648, 0.3424, 0.7747], ["N", "2i", 0.4203, 0.0322, 0.1943]], "relaxed_in": "r²SCAN+rVV10", "starting_structure": "a measured one from the Crystallography Open Database"}, "values": {"host_band_gap_eV": 2.84, "p_type_limit_above_valence_band_eV": 1.65, "n_type_limit_below_conduction_band_eV": 2.7, "growth_for_these_limits": "the one that needs the least gas"}, "ground_state": {"method": "r²SCAN+rVV10", "program": "our DFT code", "energy_above_hull_meV_per_atom": 511, "magnetic_order": "none"}, "notes_on_the_results": {"notes": ["Its two limits cross in one growth, so at every Fermi level some native defect's formation energy is below zero, and by these energies the crystal would disorder or decompose in that growth.", "The limits are from vacancies of C, H, O and N; interstitial C, H, O and N; the antisites C on H, C on O, C on N, H on C, H on O, H on N, O on C, O on H, O on N, N on C, N on H and N on O. Of the sites of C, H and O, only three each were calculated. Net charges are in brackets, with any spin. The elements' usual charges are no guide here, so each is taken with its electrons paired at growing charges of both signs, up to one that is too great for it, and beyond 4 only as far as its ions' full charges lead. Unpaired electrons are tried where one of those states has a level for them. A listed state needn't be the defect's stable one anywhere in the gap, and at a high charge may include carriers that the host traps beside it. A defect that rebuilds its bonds in a way that wasn't calculated may cost less, which would make a limit too hopeful. The supercell has 88 atoms, and its images lie 9.2 Å apart. There, at one mean-value k-point, away from Γ, VASP relaxed 471 defect structures with PBEsol, and then, with r²SCAN+rVV10, each defect's best at each charge that it held. A relaxation stops, often at its first step in the second functional, once it is predicted to gain under 4 meV more in the first or 8 meV in the second, and that gain is counted. One that runs out of steps may have up to 50 meV left. The size correction (after Kumagai and Oba) uses a static permittivity of 2.7 to 4.7 by axis.", "Aligned by the mean electrostatic potential, HSE06's valence-band top lies 0.27 eV below r²SCAN+rVV10's, and its conduction-band bottom 0.41 eV above r²SCAN+rVV10's, whose gap is 2.16 eV with the supercell's settings. The chemical potentials are bounded by the crystal's competing phases, calculated in our DFT code with r²SCAN+rVV10 at 0 K, and by H₂, N₂ and O₂ at 1000 K and 1 bar, with free energies from CODATA and the NIST-JANAF tables. Any lower form of its own formula is ignored. These energies put the crystal 511 meV per atom above its competing phases of other formulas, so it is taken as level with them, which narrows the chemical potentials' range or fixes them. No growth is in equilibrium with so unstable a crystal. Its own atoms' chemical potentials are on average 0.51 eV higher than those that are used, and one element's may be many times that, which could shift a limit either way.", "p-type limit: 1.65 eV, counted from the valence-band top into the gap. With the Fermi level there, H on O (+) costs nothing. This is with chemical potentials, counted from the elements at 0 K, of 0.00 eV for C, −0.66 eV for H, −2.08 eV for O and −0.11 eV for N, in equilibrium with elemental C, solid C₃H₃O₃N₃ from the Materials Project, solid NH₄HCO₃ from the Materials Project and solid CO₂ from the Materials Project. By these energies the crystal can't form from H₂, N₂ and O₂ at 1000 K and 1 bar (−0.71 eV for H, −1.03 eV for N and −1.10 eV for O), so the growth that needs the least of those gases is taken, whether or not it is the best. For p-type doping it is usually the worst.", "In that growth, with the Fermi level at the valence-band top, the formation energies, in the order in which the donors would pin it, are −1.65 eV for H on O (+), −1.61 eV for N on C (+), −0.90 eV for the O vacancy (+, spin 1/2), −0.49 eV for interstitial C (+, spin 1/2), −0.42 eV for the H vacancy (+), −0.38 eV for C on N (+), −0.23 eV for interstitial H (+), 0.64 eV for interstitial C (2+), 0.77 eV for O on C (2+), 0.77 eV for C on H (2+, spin 1/2), 0.77 eV for the O vacancy (2+), 0.41 eV for C on H (+), 0.43 eV for O on C (+, spin 1/2), 0.61 eV for the C vacancy (+, spin 1/2), 1.72 eV for the C vacancy (2+), 2.66 eV for C on H (3+), 1.03 eV for the N vacancy (+), 1.18 eV for H on C (+), 1.36 eV for interstitial N (+), 1.38 eV for N on O (+), 1.50 eV for N on H (+, spin 1/2), 3.14 eV for H on N (2+), 1.78 eV for O on H (+), 3.84 eV for C on O (2+), 4.35 eV for interstitial O (2+), 2.77 eV for C on O (+, spin 1/2), 3.28 eV for interstitial O (+, spin 1/2) and 5.65 eV for O on N (+). Where a defect costs more at a greater charge, by these energies it never takes that charge with the Fermi level in the gap. For a lower form of C on H (+), a lower form of O on C (2+), a lower form of O on H (+) and a lower form of N on O (+) there is only a rough estimate from PBEsol, by which each would pin the Fermi level later. H on O (+) has 1 N at 1.05 Å, where O had 1 N at 1.23 Å, and lies 0.9 Å off the site.", "n-type limit: 2.70 eV, counted from the conduction-band bottom into the gap. With the Fermi level there, C on N (−) costs nothing. This is in the same growth.", "In that growth, with the Fermi level at the conduction-band bottom, the formation energies, in the order in which the acceptors would pin it, are −2.70 eV for C on N (−), −1.79 eV for H on N (−, spin 1/2), −1.92 eV for H on N (2−), −0.25 eV for the O vacancy (−, spin 1/2), −0.06 eV for N on C (−), 0.09 eV for H on O (−), 0.32 eV for C on H (−), 0.79 eV for the O vacancy (2−), 0.53 eV for O on H (−), 0.64 eV for the N vacancy (−), 0.77 eV for H on C (−), 0.81 eV for N on O (−), 1.63 eV for the C vacancy (2−), 1.10 eV for the C vacancy (−, spin 1/2), 2.27 eV for interstitial O (2−), 1.23 eV for interstitial N (−), 1.25 eV for interstitial C (−, spin 1/2), 1.39 eV for O on C (−, spin 1/2), 2.91 eV for interstitial C (2−), 2.96 eV for O on C (2−), 1.56 eV for interstitial O (−, spin 1/2), 1.59 eV for interstitial H (−), 3.60 eV for N on H (2−), 1.92 eV for the H vacancy (−), 2.46 eV for N on H (−, spin 1/2), 2.65 eV for C on O (−, spin 1/2) and 4.78 eV for O on N (−). Where a defect costs more at a greater charge, by these energies it never takes that charge with the Fermi level in the gap. For a lower form of interstitial C (2−) and a lower form of interstitial N (−) there is only a rough estimate from PBEsol, by which each would pin the Fermi level later. C on N (−) has 2 O at 1.26 Å and 1 C at 1.52 Å, where N had 2 O at 1.23 Å and 1 C at 1.45 Å.", "HSE06 often falls short in a gap this wide. DD-RSH-CAM, a hybrid whose exact exchange follows the crystal's screening in r²SCAN, puts the band edges 4.1 eV apart, by our DFT code and without spin–orbit coupling. In oxides that is often 0.5 eV or more too wide. With its edges in place of HSE06's, the same defects would give a p-type limit of 2.20 eV and an n-type limit of 3.37 eV. In our tests on four oxides and nitrides, published n-type limits lay within about 0.2 eV of DD-RSH-CAM's, and three p-type ones between the two hybrids'.", "The C vacancy (4+), the C vacancy (3+), the H vacancy (3+), the H vacancy (2+), the O vacancy (4+), the O vacancy (3+), the N vacancy (3+), the N vacancy (2+), interstitial C (4+), interstitial C (3+), interstitial H (3+), interstitial H (2+), interstitial O (4+), interstitial O (3+), interstitial N (3+), interstitial N (2+), C on O (4+), C on O (3+), C on N (3+), C on N (2+), H on C (3+), H on C (2+), H on O (3+), H on O (2+), H on N (4+), H on N (+), H on N (3+), O on C (4+), O on C (3+), O on H (3+), O on H (2+), O on N (3+), O on N (2+), N on C (3+), N on C (2+), N on H (2+), N on H (4+), N on H (3+), N on O (3+) and N on O (2+) are left out, since each doesn't hold that charge here, and takes electrons from the valence band or from distant atoms. The C vacancy (4−), the C vacancy (3−), the H vacancy (3−), the H vacancy (2−), the O vacancy (4−), the O vacancy (3−), the N vacancy (3−), the N vacancy (2−), interstitial C (4−), interstitial C (3−), interstitial H (3−), interstitial H (2−), interstitial O (4−), interstitial O (3−), interstitial N (3−), interstitial N (2−), C on H (3−), C on H (2−), C on O (2−), C on O (4−), C on O (3−), C on N (3−), C on N (2−), H on C (3−), H on C (2−), H on O (3−), H on O (2−), H on N (4−), H on N (3−), O on C (4−), O on C (3−), O on H (3−), O on H (2−), O on N (3−), O on N (2−), N on C (3−), N on C (2−), N on H (4−), N on H (3−), N on O (3−) and N on O (2−) are left out, since each doesn't hold that charge here, and gives electrons to the conduction band or to distant atoms. Whether a defect holds a charge was tested only in PBEsol or r²SCAN, so a state that is left out might be held with the Fermi level between r²SCAN's band edge and HSE06's. A hole or an electron in a wide orbital that is made of a band's own states is taken to move with that band's edge from r²SCAN to HSE06. The formation energies above include that change, which is 0.53 eV for the C vacancy (2+), 0.27 eV for the C vacancy (+, spin 1/2), 0.53 eV for the O vacancy (2+), 0.53 eV for C on O (2+), 0.27 eV for C on O (+, spin 1/2), 0.53 eV for C on N (+), 0.53 eV for O on H (+), 0.27 eV for N on H (+, spin 1/2), 0.82 eV for the O vacancy (2−), 0.41 eV for the O vacancy (−, spin 1/2), 0.82 eV for interstitial C (2−), 0.82 eV for interstitial H (−), 0.82 eV for H on O (−), 0.82 eV for O on C (2−), 0.82 eV for N on H (2−) and 0.41 eV for N on H (−, spin 1/2).", "The remaining notes are on the crystal's structure and ground state.", "The crystal's relaxation moved far from the starting structure.", "Its volume ends 10% smaller and its cell's b ends 9% shorter than in the measured structure from which it began. The calculation leaves out thermal and zero-point expansion."]}, "run_times": {"this_property": ["Our DFT code, r²SCAN single point, 2 runs (44 atoms): 10 s (96 k-points) and 11 s (36 k-points) on 16 vCPUs (AMD EPYC).", "Our DFT code, r²SCAN single point with band energies, 3 runs (44 atoms): from 11 s (48 k-points, bands at 4 k-points) to 17 s (36 k-points, bands at 69 k-points) on 16 vCPUs, summing to 40 s.", "Our DFT code, HSE06 single point with band energies (44 atoms, 36 k-points, bands at 3 k-points): 4.1 min on 32 vCPUs (Intel Xeon).", "Our DFT code, r²SCAN DFPT Γ-point phonons, permittivity and Born charges with their ground state (44 atoms, 36 k-points, further k-points of its own for the field's response): 2.9 min on 16 vCPUs (Intel Xeon).", "pydefect, finite-size charge corrections, 530 runs: 2 to 5 s each on 4 vCPUs, summing to 20 min.", "Our DFT code, r²SCAN DFPT permittivity and Born charges with their ground state (44 atoms, 36 k-points, further k-points of its own for the field's response): 15 s on 16 vCPUs (AMD EPYC).", "Our DFT code, RPA@r²SCAN dielectric matrix at one q-point with its ground state (44 atoms, 2 k-points, 1,789 empty bands, 150 eV screening cutoff): 40 s on 16 vCPUs (AMD EPYC).", "Our DFT code, DD-RSH-CAM single point (44 atoms, 36 k-points): 2.6 min on 32 vCPUs (Intel Xeon).", "Our DFT code, DD-RSH-CAM's screened stand-in single point with band energies (44 atoms, 36 k-points, bands at 3 k-points): 3.4 min on 32 vCPUs (Intel Xeon).", "Its runs, timed or not, include those on the perfect crystal, and any on an element, but not those behind its hull of competing phases."]}}